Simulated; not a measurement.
{"material": "amorphous SiO₂/largely crystalline HfO₂ with an oxide layer of 50% Ge and 50% Ti", "family": "dipole layers between amorphous silica and largely crystalline hafnia", "design": {"dopant": "Ge", "codopant": "Ti", "share": 50}, "added_cations_1e14_per_cm2": {"Ge": 3.63, "Ti": 3.63}, "method": "Learned potentials made this structure. NEP89 quenched the two films, and PET-MAD relaxed them, and then, with every mass set to 25 u, melted the middle of the stack at 5000 K, held it at 3200 K for 4.5 ps, cooled it to 1400 K in 9 ps and then to 100 K, and relaxed it. r²SCAN at 500 eV (PAW, Γ point, dipole correction) then relaxed it for up to 12 steps, towards 0.12 eV/Å. Atoms tagged 0 stayed where the potentials put them, and those tagged 2 moved as one body. The undoped stacks' and crystalline oxides' values were calculated beforehand in the DFT code, with the same PAW files. A threshold shift is the vacuum step of a blank, which is the same stack with a layer of HfO₂, less this stack's.", "check_against_measurements": "This method missed its check: for six elements, differences between mean shifts were 0.32 V off, where 0.25 was allowed and predicting no change gives 0.44. That supports a large change's direction, and not its size. The other quantities are unchecked. No measured shift was compared for Ge. Measured with Ti alone, in other stacks: about +0.25 V for 1 nm of its oxide (Maeng et al., Applied Physics Letters 96, 082905, 2010).", "limits": "There is no silicon channel, gate metal or fixed charge, and the layer was put at the interface by hand. The potentials have no explicit long-range electrostatics. PET-MAD's energies favour large dipoles more than r²SCAN's do, so it probably exaggerates differences between layers. The slab's free faces can set its gap. The melt's height is fixed by an assumed volume for each oxide, which the added thickness mostly repeats.", "note": "This is one small glass. Its step scatters from glass to glass by 0.6 to 1.2 V, depending on the layer, so only the mean of many is a prediction. A state's shares are as the DFT code divides it among the atoms, and another division would give other shares.", "zero_of_the_shifts": "The blank only adds HfO₂ to HfO₂, which should shift nothing, yet its vacuum step lies 0.26 ± 0.05 V from that of the stack with no layer, for an unknown cause. So the zero of these shifts is unsure by about that much, and those from the blank were mostly more negative than the measured ones. This layer's mean shift is negative from the blank and positive from the stack with no layer, so the calculation doesn't show which way it moves a threshold.", "threshold_shift_of_all_cells_V": {"mean": -0.12, "standard_error": 0.07, "cells": 124, "mean_from_the_stack_with_no_layer": 0.134}, "r2SCAN": {"vacuum_step_hafnia_less_silica_eV": -1.564, "slab_gap_eV": 3.591, "highest_filled_state_shares": {"O": 0.95, "Si": 0.0, "Hf": 0.05, "Ge": 0.0, "Ti": 0.0}, "lowest_empty_state_shares": {"O": 0.22, "Si": 0.02, "Hf": 0.0, "Ge": 0.0, "Ti": 0.76}, "threshold_shift_V": -0.054, "largest_force_left_eV_per_angstrom": 0.051, "dopants": {"Ge": {"effective_coordination_number": 4.15, "oxygen_bond_angstrom": 1.767, "share_of_its_oxygens_on_Si": 0.35, "share_of_its_oxygens_on_Hf": 0.59}, "Ti": {"effective_coordination_number": 4.04, "oxygen_bond_angstrom": 1.843, "share_of_its_oxygens_on_Si": 0.53, "share_of_its_oxygens_on_Hf": 0.41}}, "Si_O_Si_bridges": 37, "oxygens_on_one_Si": 22, "O_O_bonds": 0}, "structure_from_the_learned_potentials": {"cell_angstrom": [10.5, 10.5, 29.0], "elements": "O O O O Si O Si O O O O O Si O O Si Si Si O Si Si O O O Si O Si O O Si O O O Si O O O O O Si Si O O Si O O O O O Si Si O O O O O O Si Si O Si O O O Si Si O O Si O O Si O O Hf Hf O O O O O O O O O Hf Hf O Hf O Hf Hf Hf Hf O O Hf O Hf O O O O O O O O Hf Hf O Hf Hf Hf O O O Hf O O O O O O Hf O Hf O O O O O O Hf Hf O O O Hf O O O O Hf Hf O Ge O O O O O O O O Ti O Ge Ti O O Ti Ge Ge O Ti O O O", "tags": "101100001101111010111001000011101101111100010001011101000000111001010010112112121122211212111222212212111212222211222221211211111212212111122212111111111111111111111111", "positions_angstrom": [[3.086, 7.812, 10.342], [8.443, 6.073, 7.706], [3.317, 6.971, 14.818], [5.743, 0.09, 11.917], [9.724, 2.888, 8.188], [2.887, 0.908, 7.892], [4.263, 3.494, 6.86], [10.034, 6.24, 5.696], [0.878, 9.191, 9.944], [1.995, 9.536, 12.24], [4.219, 4.968, 6.193], [9.411, 6.618, 9.983], [3.401, 1.85, 9.139], [4.887, 5.939, 10.348], [0.944, 3.662, 11.897], [7.697, 0.242, 5.717], [8.053, 5.112, 15.16], [8.454, 5.959, 6.073], [6.694, 2.11, 10.359], [2.352, 3.934, 11.068], [4.759, 7.542, 14.347], [3.634, 6.554, 8.055], [2.22, 6.694, 5.89], [0.479, 6.183, 14.432], [1.938, 1.7, 6.806], [7.77, 4.581, 5.483], [6.352, 8.117, 5.977], [4.83, 7.526, 5.832], [7.657, 4.535, 9.818], [5.949, 0.663, 10.449], [6.348, 4.177, 12.051], [3.028, 2.708, 6.104], [8.916, 8.875, 8.884], [8.83, 5.418, 9.116], [8.655, 2.882, 7.0], [9.562, 1.902, 9.479], [5.828, 7.522, 15.618], [1.618, 1.129, 13.972], [2.354, 2.467, 10.269], [7.338, 3.444, 11.001], [7.491, 9.409, 8.36], [9.236, 10.458, 5.274], [0.541, 7.594, 7.791], [1.781, 8.437, 11.07], [6.641, 9.567, 5.245], [3.904, 3.24, 8.452], [10.012, 4.357, 8.822], [6.669, 9.997, 9.605], [6.643, 8.289, 7.56], [3.476, 6.378, 9.658], [6.688, 8.635, 16.402], [0.128, 9.459, 14.148], [7.672, 0.173, 7.351], [0.983, 7.128, 11.586], [0.144, 10.117, 7.558], [0.609, 8.67, 5.39], [5.844, 3.1, 6.689], [0.024, 8.908, 8.639], [0.727, 7.261, 6.191], [7.322, 1.73, 5.165], [9.882, 6.84, 11.504], [3.549, 4.238, 12.147], [2.391, 5.187, 10.02], [1.306, 0.767, 5.633], [0.179, 10.134, 5.928], [0.926, 10.41, 13.141], [0.671, 2.4, 7.606], [9.142, 8.062, 12.178], [3.73, 6.478, 6.457], [7.495, 7.1, 5.431], [4.473, 0.935, 9.853], [7.357, 3.101, 6.071], [10.007, 1.781, 16.02], [3.006, 3.644, 18.712], [7.47, 7.026, 23.407], [1.205, 3.444, 19.716], [10.129, 7.121, 18.158], [8.618, 1.776, 23.835], [6.594, 4.396, 14.95], [8.944, 3.527, 22.022], [10.254, 1.867, 20.095], [9.841, 10.423, 18.166], [3.367, 5.272, 23.832], [0.97, 3.523, 21.829], [0.931, 8.775, 23.787], [0.652, 0.021, 19.709], [9.023, 8.258, 14.134], [8.619, 8.774, 23.835], [6.118, 3.361, 19.724], [6.218, 3.528, 21.822], [2.074, 5.736, 15.593], [3.845, 0.067, 19.621], [8.784, 8.55, 18.378], [7.47, 3.526, 23.408], [3.373, 8.779, 23.831], [6.177, 8.777, 23.776], [4.809, 8.778, 22.302], [7.484, 9.361, 13.791], [10.061, 8.776, 22.313], [3.372, 1.776, 23.831], [7.848, 6.768, 19.28], [3.689, 3.526, 22.014], [7.541, 2.149, 16.424], [6.618, 8.54, 18.054], [4.946, 1.717, 20.244], [3.694, 7.026, 22.022], [5.556, 2.879, 17.914], [4.809, 1.778, 22.301], [7.473, 0.024, 23.408], [0.928, 1.777, 23.79], [10.061, 1.777, 22.314], [2.223, 3.524, 23.412], [9.12, 1.931, 17.791], [1.375, 3.785, 14.82], [8.942, 7.029, 22.017], [6.172, 5.277, 23.779], [2.223, 7.026, 23.412], [6.22, 7.024, 21.82], [0.972, 7.029, 21.828], [10.412, 5.264, 20.148], [3.692, 0.029, 22.015], [8.409, 5.232, 16.724], [4.844, 8.817, 20.179], [2.227, 0.025, 23.413], [1.9, 6.325, 17.52], [5.847, 7.147, 19.552], [5.221, 6.52, 13.144], [10.085, 8.726, 20.164], [7.432, 0.821, 18.55], [0.925, 5.28, 23.78], [6.875, 1.602, 13.691], [8.615, 5.279, 23.831], [4.806, 5.275, 22.304], [1.139, 7.185, 19.574], [6.177, 1.779, 23.775], [2.124, 9.068, 19.429], [4.406, 0.57, 17.832], [3.766, 2.635, 16.968], [5.36, 5.172, 20.137], [8.945, 0.026, 22.022], [0.971, 0.025, 21.832], [6.22, 0.025, 21.822], [9.053, 5.228, 18.555], [10.057, 5.279, 22.307], [10.485, 0.723, 12.036], [6.59, 2.667, 14.98], [8.71, 2.961, 11.758], [2.216, 1.318, 19.635], [10.461, 3.592, 18.138], [4.699, 9.084, 13.904], [7.991, 3.562, 19.068], [5.023, 2.042, 15.523], [2.441, 5.687, 19.887], [2.109, 1.672, 16.657], [10.224, 2.24, 11.149], [8.353, 8.512, 16.33], [3.296, 5.412, 18.287], [6.208, 1.036, 17.308], [8.153, 6.504, 14.422], [6.27, 10.152, 15.987], [6.061, 10.366, 13.675], [1.061, 2.076, 15.347], [5.001, 5.27, 11.97], [3.525, 4.588, 16.493], [10.496, 4.662, 13.564], [4.59, 6.565, 18.157], [9.576, 5.448, 12.225], [9.12, 4.033, 14.503]]}, "structure_after_r2SCAN": {"cell_angstrom": [10.5, 10.5, 29.0], "elements": "O O O O Si O Si O O O O O Si O O Si Si Si O Si Si O O O Si O Si O O Si O O O Si O O O O O Si Si O O Si O O O O O Si Si O O O O O O Si Si O Si O O O Si Si O O Si O O Si O O Hf Hf O O O O O O O O O Hf Hf O Hf O Hf Hf Hf Hf O O Hf O Hf O O O O O O O O Hf Hf O Hf Hf Hf O O O Hf O O O O O O Hf O Hf O O O O O O Hf Hf O O O Hf O O O O Hf Hf O Ge O O O O O O O O Ti O Ge Ti O O Ti Ge Ge O Ti O O O", "tags": "101100001101111010111001000011101101111100010001011101000000111001010010112112121122211212111222212212111212222211222221211211111212212111122212111111111111111111111111", "positions_angstrom": [[2.99, 7.742, 10.38], [8.443, 6.073, 7.706], [3.266, 6.739, 14.956], [5.683, -0.066, 11.915], [9.724, 2.888, 8.188], [2.887, 0.908, 7.892], [4.263, 3.494, 6.86], [10.034, 6.24, 5.696], [0.851, 9.184, 9.96], [1.901, 9.45, 12.299], [4.219, 4.968, 6.193], [9.262, 6.572, 10.048], [3.402, 1.844, 9.138], [4.832, 5.911, 10.37], [0.891, 3.591, 11.887], [7.697, 0.242, 5.717], [7.952, 4.943, 15.278], [8.454, 5.959, 6.073], [6.663, 2.032, 10.442], [2.3, 3.893, 11.067], [4.664, 7.383, 14.446], [3.634, 6.554, 8.055], [2.22, 6.694, 5.89], [0.434, 6.008, 14.506], [1.938, 1.7, 6.806], [7.77, 4.581, 5.483], [6.352, 8.117, 5.977], [4.83, 7.526, 5.832], [7.636, 4.426, 9.777], [5.911, 0.593, 10.478], [6.32, 4.162, 12.04], [3.028, 2.708, 6.104], [8.915, 8.869, 8.887], [8.788, 5.379, 9.113], [8.655, 2.882, 7.0], [9.548, 1.903, 9.482], [5.741, 7.382, 15.704], [1.489, 0.984, 14.072], [2.353, 2.444, 10.262], [7.305, 3.395, 11.012], [7.491, 9.409, 8.36], [9.236, 10.458, 5.274], [0.541, 7.594, 7.791], [1.687, 8.381, 11.1], [6.641, 9.567, 5.245], [3.904, 3.24, 8.452], [10.012, 4.357, 8.822], [6.658, 9.974, 9.606], [6.643, 8.289, 7.56], [3.427, 6.344, 9.656], [6.552, 8.477, 16.56], [-0.023, 9.341, 14.161], [7.672, 0.173, 7.351], [0.824, 7.116, 11.609], [0.144, 10.117, 7.558], [0.609, 8.67, 5.39], [5.844, 3.1, 6.689], [0.024, 8.908, 8.639], [0.727, 7.261, 6.191], [7.322, 1.73, 5.165], [9.734, 6.773, 11.572], [3.495, 4.189, 12.15], [2.339, 5.15, 10.02], [1.306, 0.767, 5.633], [0.179, 10.134, 5.928], [0.807, 10.304, 13.185], [0.671, 2.4, 7.606], [8.928, 7.924, 12.3], [3.73, 6.478, 6.457], [7.495, 7.1, 5.431], [4.453, 0.917, 9.871], [7.357, 3.101, 6.071], [9.812, 1.564, 16.067], [2.724, 3.591, 18.974], [7.365, 6.77, 23.618], [0.965, 3.087, 19.907], [9.982, 6.908, 18.312], [8.513, 1.52, 24.046], [6.461, 4.272, 15.087], [8.839, 3.271, 22.233], [10.082, 1.592, 20.369], [9.668, 10.229, 18.339], [3.263, 5.016, 24.044], [0.865, 3.267, 22.04], [0.826, 8.519, 23.999], [0.471, -0.212, 19.896], [8.857, 8.174, 14.248], [8.514, 8.518, 24.046], [6.005, 3.125, 19.943], [6.114, 3.272, 22.034], [1.981, 5.522, 15.71], [3.69, -0.189, 19.847], [8.647, 8.322, 18.528], [7.365, 3.27, 23.62], [3.269, 8.523, 24.043], [6.073, 8.521, 23.988], [4.705, 8.522, 22.513], [7.349, 9.328, 13.947], [9.957, 8.52, 22.524], [3.268, 1.52, 24.042], [7.716, 6.508, 19.443], [3.584, 3.27, 22.225], [7.304, 1.997, 16.561], [6.503, 8.296, 18.206], [4.793, 1.463, 20.459], [3.589, 6.77, 22.233], [5.336, 2.681, 18.181], [4.704, 1.522, 22.513], [7.368, -0.231, 23.62], [0.824, 1.521, 24.001], [9.956, 1.521, 22.525], [2.118, 3.268, 23.623], [8.92, 1.704, 17.83], [1.212, 3.6, 14.931], [8.837, 6.773, 22.228], [6.068, 5.021, 23.99], [2.118, 6.77, 23.624], [6.115, 6.768, 22.032], [0.867, 6.773, 22.039], [10.428, 5.009, 20.254], [3.588, -0.227, 22.226], [8.344, 4.976, 16.85], [4.715, 8.566, 20.355], [2.123, -0.23, 23.625], [1.756, 6.146, 17.626], [5.707, 6.876, 19.705], [5.149, 6.424, 13.203], [9.93, 8.509, 20.349], [7.243, 0.651, 18.676], [0.82, 5.024, 23.992], [6.455, 1.523, 13.845], [8.511, 5.023, 24.043], [4.702, 5.02, 22.515], [1.03, 6.982, 19.754], [6.072, 1.523, 23.987], [1.971, 8.899, 19.622], [4.206, 0.354, 18.057], [3.494, 2.414, 17.336], [5.249, 4.926, 20.354], [8.841, -0.23, 22.234], [0.867, -0.231, 22.044], [6.116, -0.231, 22.033], [8.946, 5.009, 18.696], [9.952, 5.023, 22.519], [10.406, 0.648, 12.069], [6.278, 2.554, 15.187], [8.664, 2.909, 11.802], [2.039, 1.122, 19.771], [10.264, 3.259, 18.297], [4.556, 8.93, 13.999], [7.842, 3.388, 19.241], [4.751, 1.949, 15.831], [2.645, 5.953, 19.987], [1.876, 1.484, 16.804], [10.165, 2.175, 11.176], [8.218, 8.4, 16.468], [3.182, 5.296, 18.399], [5.978, 0.858, 17.475], [8.096, 6.372, 14.609], [6.063, 9.979, 16.19], [5.87, 10.229, 13.687], [0.894, 1.897, 15.446], [4.946, 5.22, 11.979], [3.324, 4.325, 16.683], [10.39, 4.533, 13.626], [4.651, 6.216, 18.188], [9.506, 5.361, 12.288], [8.992, 3.898, 14.545]]}, "run_times": ["melt and quench of 2 cells with the learned potential PET-MAD, 64 runs (168 atoms): 2,103 to 5,665 s each on 4 vCPUs (AMD EPYC, Intel Xeon).", "r²SCAN relaxation, 126 runs (168 atoms): 106 to 608 s each on 16 vCPUs (AMD EPYC, Intel Xeon).", "HSE06 single point, 4 runs (168 atoms): 455 to 755 s each on 16 vCPUs (AMD EPYC)."]}